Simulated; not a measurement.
{"formula": "NaSrYBr6", "space_group": "P-31c", "property": "electric field gradients and quadrupole couplings", "method": {"name": "r²SCAN+rVV10", "program": "dft", "known_error": "In our tests on 74 crystals, 83 quadrupole couplings of various elements lay typically 10% from the measured ones, and within 25% four times in five, though small ones can be far off."}, "notes": ["The gradients are for atoms at rest. Vzz is the tensor's principal value of largest size. A coupling is the size of eQVzz/h, for the isotope's tabulated quadrupole moment Q (Stone, IAEA, INDC(NDS)-0833, 2021).", "The remaining notes are on the crystal's structure and ground state.", "The gap of a halide in r²SCAN+rVV10 is typically 25 to 35% too narrow, by our tests."], "structure": {"cell": {"a": 7.405, "c": 12.643}, "sites": [["Na", "2b", 0, 0, 0], ["Sr", "2c", "1/3", "2/3", 0.25], ["Y", "2d", "2/3", "1/3", 0.25], ["Br", "12i", 0.0247, 0.3557, 0.6235]], "relaxed_in": "r²SCAN+rVV10", "starting_structure": "a calculated one from the Alexandria database"}, "values": {"sites": {"Na": {"Vzz_1e21_V_per_m2": 0.098, "asymmetry": 0.0, "isotope": "23Na", "quadrupole_coupling_size_MHz": 0.248, "highest_NQR_line_MHz": 0.124}, "Sr": {"Vzz_1e21_V_per_m2": 1.95, "asymmetry": 0.0, "isotope": "87Sr", "quadrupole_coupling_size_MHz": 14.4, "highest_NQR_line_MHz": 2.39}, "Y": {"Vzz_1e21_V_per_m2": 0.33, "asymmetry": 0.0}, "Br": {"Vzz_1e21_V_per_m2": -10.0, "asymmetry": 0.76, "Vzz_axis": "at 85° to its shortest bond (to Y)", "isotope": "79Br", "quadrupole_coupling_size_MHz": 74.8, "highest_NQR_line_MHz": 40.8}}}, "ground_state": {"method": "r²SCAN+rVV10", "program": "dft", "energy_above_hull_meV_per_atom": 23, "magnetic_order": "none"}, "notes_on_the_results": {"notes": ["By Löwdin's projections, Br's p orbital along the axis of Vzz holds 1.88 electrons, and the two across it 1.80 each on average. These counts move charge from anions to cations, so they compare only between sites with like neighbours, and to about 0.03 electron. In our tests an imbalance of under 0.2 electron followed the gradient poorly."]}, "run_times": {"this_property": ["r²SCAN+rVV10 single point with electric field gradients (18 atoms, 75 k-points): 8 s on 16 vCPUs (Intel Xeon).", "r²SCAN+rVV10 single point (18 atoms, 75 k-points): 17 s on 16 vCPUs (Intel Xeon).", "Together these used 6.7 vCPU-minutes."]}}